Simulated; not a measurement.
{"material": "amorphous Ge₄₂As₂₇Se₃₁", "nominal_atomic_percent": {"As": 27.0, "Ge": 42.0, "Se": 31.0}, "how_its_cells_were_made": "A learned potential (a NEP) cooled 6 melts of about 100 atoms (starting temperature 1200 K) at 0.7 K/ps, under 0.3 GPa, and another, PET-MAD, annealed them. VASP, in r²SCAN+rVV10 without spin, then relaxed each glass's atoms and volume at 0 K. The melts were cooled under a load, which was chosen to bring six trial glasses near their measured densities. So fast a quench leaves more disorder than a real glass has, and the composition may really crystallise or unmix.", "cells": 6, "density": {"method": "The volume that VASP's r²SCAN+rVV10 gave after the learned potential's quench.", "known_error": "It was about 4% under the measured density in 32 chalcogenide glasses and films.", "g_per_cm3": 4.84}, "thermal_conductivity": {"method": "Calculated by the harmonic theory of Allen and Feldman, in r²SCAN+rVV10 without spin, by our plane-wave PAW DFT code. That relaxed each cell's atoms again at its volume, to 0.003 eV/Å, and found its force constants by perturbation theory, at 300 eV and Γ. They were interpolated to 4×4×4 wavevectors, with the long-ranged forces of the Born charges. Those forces are left out in cells 1, 4, 5 and 6, and the levels there are smeared by 0.05 eV. A mode's diffusivity sums its couplings to the others by the heat flux, and we gave that sum's delta function a Gaussian's standard deviation of 0.44 to 0.49 meV, which is four spacings of the lower half of the modes. The modes have Bose–Einstein statistics, and the structure is frozen at every temperature. Anharmonicity, the long free paths of sound waves, any electrons' heat and a film's interfaces are left out.", "known_error": "It usually reads low, and it failed its check on changes. For about 35 chalcogenide glasses and films at room temperature, it gave a median of about 0.75 of the measured value, and 0.6 to 1.15 for eight in ten. Most bulk selenides read about 0.7, as did Ge₂Sb₂Te₅, the best-measured film, while one laboratory's films and two Te-rich glasses mostly read high. It followed the changes among bulk Ge–Ga–Se glasses, but among like tellurides it did worse than assuming none. Other temperatures are unchecked, and many such glasses soften or crystallise below 600 K.", "numerical_tests": "In tests on about ten chalcogenide cells, another k-point moved the value at 300 K by up to 4%, and the recommended 500 eV by about 1% at most. Leaving out the Born charges' forces lowered it by 2 to 6%. VASP's force constants, with our own sum, gave 7% more in one cell. Twice the atoms moved GeSe₂'s by −1 ± 3%.", "at_300_k_w_per_m_k": 0.208, "its_standard_error_over_the_cells": 0.006, "by_cell_at_300_k_w_per_m_k": {"1": 0.183, "2": 0.199, "3": 0.223, "4": 0.209, "5": 0.206, "6": 0.227}, "thermal_diffusivity_at_300_k_mm2_per_s": 0.137, "by_temperature_w_per_m_k": {"100 K": 0.183, "150 K": 0.197, "200 K": 0.203, "250 K": 0.206, "300 K": 0.208, "400 K": 0.21, "500 K": 0.211, "600 K": 0.211}, "notes_on_the_results": {"cautions": ["Cell 1: Its response to a field was very uneven, or off by over 10% by the program's estimate, so it was run again without the field.", "Cell 4: Its response to a field was very uneven, or off by over 10% by the program's estimate, so it was run again without the field.", "Cell 6: Its response to a field was very uneven, or off by over 10% by the program's estimate, so it was run again without the field."]}}, "minimum_thermal_conductivity": {"method": "Cahill and Pohl's formula, for comparison, with the speeds of sound from Voigt's averages of VASP's r²SCAN+rVV10 elastic constants. For those a learned potential proposed how the ions follow a strain.", "known_error": "It reads high. For about 35 chalcogenides, the value at 300 K was a median 1.3 times the measured one, and 1.1 to 2.1 for eight in ten. Such cells' Young's moduli average about 14% under the measured ones, so the speeds are probably a little low.", "longitudinal_and_transverse_speeds_km_per_s": [3.05, 1.7], "at_300_k_w_per_m_k": 0.4, "at_high_temperature_w_per_m_k": 0.41}, "thermodynamics": {"method": "Our harmonic sums over the same r²SCAN+rVV10 modes of our DFT code, at constant volume.", "known_error": "They weren't checked against measurements. They leave out anharmonicity, expansion, the glass transition and the configurational entropy.", "heat_capacity_j_per_g_k": {"100 K": 0.222, "150 K": 0.271, "200 K": 0.294, "250 K": 0.307, "300 K": 0.314, "400 K": 0.321, "500 K": 0.325, "600 K": 0.327}, "vibrational_entropy_at_300_k_j_per_k_and_mole_of_atoms": 38.1, "zero_point_energy_mev_per_atom": 28.3}, "vibrations": {"method": "Our sums over the same harmonic r²SCAN+rVV10 modes and Allen–Feldman diffusivities of our DFT code, with the cells pooled. A participation ratio is 1 where all atoms share a mode's energy equally.", "known_error": "They weren't checked against measurements. In four cells of various glasses, VASP's wavenumbers agreed within about 5 cm⁻¹ (root mean square). So small a cell describes the lowest band poorly, and overstates a localised mode's participation ratio.", "columns": ["per cent of the modes", "their mean diffusivity in mm²/s", "per cent of the conductivity at 300 K", "their mean participation ratio at Γ", "per cent of the infrared intensity at Γ, by the Born charges of cells 2 and 3"], "by_wavenumber_per_cm": {"0 to 20": [0.9, 0.917, 6.0, 0.26, 0.5], "20 to 40": [5.0, 0.4, 15.3, 0.43, 1.8], "40 to 60": [8.7, 0.288, 19.3, 0.46, 3.3], "60 to 80": [10.9, 0.23, 19.1, 0.5, 4.3], "80 to 100": [10.7, 0.184, 15.0, 0.51, 4.6], "100 to 120": [8.3, 0.144, 9.0, 0.46, 5.5], "120 to 140": [5.4, 0.089, 3.6, 0.35, 3.4], "140 to 160": [3.6, 0.056, 1.5, 0.24, 4.3], "160 to 180": [5.2, 0.049, 1.9, 0.22, 7.1], "180 to 200": [5.5, 0.04, 1.6, 0.21, 8.1], "200 to 220": [6.9, 0.035, 1.7, 0.19, 10.0], "220 to 240": [8.5, 0.035, 2.0, 0.22, 19.0], "240 to 260": [9.5, 0.036, 2.3, 0.23, 12.4], "260 to 280": [6.8, 0.025, 1.2, 0.15, 9.6], "280 to 300": [3.4, 0.012, 0.3, 0.09, 3.8], "300 to 320": [0.6, 0.005, 0.0, 0.04, 2.2]}}, "run_times": ["r²SCAN+rVV10 relaxation, perturbation theory with a field and Allen–Feldman sums in our DFT code, 5 runs (97 to 103 atoms): 808 to 1,128 s each on 16 vCPUs (AMD EPYC).", "r²SCAN+rVV10 relaxation, perturbation theory and Allen–Feldman sums in our DFT code, 4 runs (97 to 103 atoms): 696 to 862 s each on 16 vCPUs (AMD EPYC)."]}